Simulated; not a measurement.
{"formula": "BaMg5As4", "space_group": "P-3m1", "property": "point defect", "of": {"defect": "As vacancy", "site": ["As", "2d", "1/3", "2/3", 0.3931]}, "method": {"name": "HSE06 supercell at one k-point, with the atoms held where r²SCAN left them after a search in PBEsol, and corrected for its size", "program": "VASP 6.6.1, with our DFT code for the band gap and the permittivities, and pydefect 0.10.1 for the correction", "known_error": "Seven anion vacancies' levels were 0.5 eV from measured ones on average."}, "notes": ["The remaining notes are on the crystal's structure and ground state.", "The gap in r²SCAN is typically 20 to 30% too narrow, by our tests."], "caution": "Some of these results are doubtful; see the notes after them.", "structure": {"cell": {"a": 4.373, "c": 14.499}, "sites": [["Ba", "1a", 0, 0, 0], ["Mg", "1b", 0, 0, 0.5], ["Mg", "2d", "1/3", "2/3", 0.2051], ["Mg", "2d", "1/3", "2/3", 0.6627], ["As", "2d", "1/3", "2/3", 0.3931], ["As", "2d", "1/3", "2/3", 0.8507]], "relaxed_in": "r²SCAN", "starting_structure": "a calculated one, made by putting other elements into a structure from the Materials Project or the Crystallography Open Database and relaxing it with the learned potential PET-OMat"}, "values": {"host_band_gap_eV": 1.38, "stable_charges": [3, 2, 1, 0], "further_charges_may_be_stable": true, "transition_levels": [{"charges": "+3/+2", "above_valence_band_eV": 0.06, "below_conduction_band_eV": 1.32}, {"charges": "+2/+1", "above_valence_band_eV": 0.25, "below_conduction_band_eV": 1.13}, {"charges": "+1/0", "above_valence_band_eV": 1.37, "below_conduction_band_eV": 0.02, "kind": "shallow donor"}]}, "ground_state": {"method": "r²SCAN", "program": "our DFT code", "energy_above_hull_meV_per_atom": 27, "magnetic_order": "none"}, "notes_on_the_results": {"notes": ["Charges from +3 to +1 were calculated, in a supercell of 70 atoms whose images lie 11.6 Å apart. There, at one mean-value k-point, away from Γ, VASP relaxed seven defect structures with PBEsol, and then, with r²SCAN, the best at each charge that the defect held. A relaxation stops, often at its first step in the second functional, once it is predicted to gain under 4 meV more in the first or 8 meV in the second, and that gain is counted. One that runs out of steps may have up to 50 meV left. The size correction (after Kumagai and Oba) uses a static permittivity of 19.5 to 19.7 by axis. Of two sites it is on the one that is lowest at a charge of +3, by 0.16 eV in PBEsol. Its other charges were started only there, and on another site its levels may differ.", "VASP then ran HSE06 on three of the defect's structures and on the perfect cell, with the atoms held. Those are the states that were stable in r²SCAN or might become so, and the hybrid hasn't tested any other charge. The valence-band top is the perfect cell's highest level, moved by r²SCAN's step from its k-point to the true top, and the gap of 1.4 eV is HSE06's by our DFT code.", "As the Fermi level rises through the gap, the defect's charge goes from +3 to +2, then +1, then 0. (+3/+2) lies 0.06 eV above the valence-band top and 1.32 eV below the conduction-band bottom. (+2/+1) lies 0.25 eV above the valence-band top and 1.13 eV below the conduction-band bottom. (+1/0) is shallow: no supercell had that charge, and a hydrogen-like model with a calculated band mass of 0.44 free-electron masses binds it by roughly 0.016 eV. No negative state was found to be stable in the gap.", "Counting from the valence-band top, the study from r²SCAN's energies, in the same gap, has (+3/+2) at 0.03 eV; (+2/+1) at 0.32 eV; (+1/0) shallow, about 0.016 eV from the conduction-band bottom by a hydrogen-like model.", "At a charge of +3, its 7 nearest Mg (at first 2.65 to 2.96 Å away) move about 0.35 Å outwards. At a charge of +2, with one unpaired electron, its 7 nearest Mg (at first 2.65 to 2.96 Å away) move by 0.1 to 0.3 Å outwards. At a charge of +1, its 7 nearest Mg (at first 2.65 to 2.96 Å away) move by up to 0.3 Å outwards and 0.1 Å inwards.", "No run was made at a charge of 0, so a deeper state there isn't ruled out. No run was made at a negative charge, since the search stops where PBEsol shows no level of the defect's own for more electrons, so such a state isn't ruled out. That near the valence-band top, and at so high a charge, (+3/+2) and (+2/+1) may not lie in the gap at all, given the error of the correction for the cell's size. No search was made for a distortion that traps its electron on the host's atoms, and one so light is taken to stay free.", "A shallow level's depth isn't the hybrid's own, since the model takes its mass and permittivity from the study in r²SCAN. The charge +2 is stable by only 0.10 eV, which is within this method's error, so it may not be stable at all."]}, "run_times": {"this_property": ["Our DFT code, r²SCAN single point (10 atoms, 54 k-points): 6 s on 4 vCPUs (AMD EPYC).", "Our DFT code, HSE06 single point with band energies (10 atoms, 72 k-points, bands at 1 k-point): 47 s on 16 vCPUs (AMD EPYC).", "Our DFT code, r²SCAN single point with band energies (10 atoms, 98 k-points, bands at 4 k-points): 7 s on 4 vCPUs (AMD EPYC).", "Our DFT code, r²SCAN DFPT Γ-point phonons, permittivity and Born charges with their ground state (10 atoms, 72 k-points, 300-point k-mesh for the density and further k-points of its own for the field's response): 47 s on 16 vCPUs (AMD EPYC).", "pydefect, finite-size charge corrections, 13 runs: 2 to 5 s each on 4 vCPUs, summing to 39 s.", "Its runs, timed or not, include those on the perfect crystal, and the semilocal search for the defect's structures."]}}